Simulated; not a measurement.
{"formula": "Rb2Ag2ZrS4", "space_group": "C222", "property": "effective masses", "method": {"name": "r²SCAN+rVV10 without spin–orbit coupling or phonons, as the bare bands' conductivity masses, averaged over each edge's carriers at 300 K", "program": "The DFT code and BoltzTraP2 26.3.1", "known_error": "In our tests against HSE06 with spin–orbit coupling, r²SCAN's mean masses were 8% off for the electrons of 12 semiconductors and 13% off for the holes of nine, which were mostly too light."}, "notes": ["A carrier's mass is the harmonic mean over directions.", "The distance to the next band is the least at one k-point, among the states within 0.1 eV of the edge.", "Coordinates of k are in the reciprocal axes of the conventional cell.", "The remaining notes are on the crystal's structure and ground state.", "r²SCAN+rVV10 puts Cu's and Ag's filled d levels too high, so such a compound's gap is typically 0.6 to 1.1 eV too narrow, and can close."], "structure": {"cell": {"a": 6.033, "b": 13.347, "c": 6.016}, "sites": [["Rb", "4k", 0.25, 0.25, 0.2696], ["Ag", "2a", 0, 0, 0], ["Ag", "2c", 0.5, 0, 0.5], ["Zr", "2b", 0, 0.5, 0], ["S", "8l", 0.2298, 0.3924, 0.7709]], "relaxed_in": "r²SCAN+rVV10", "starting_structure": "a calculated one, made by putting other elements into a structure from the Materials Project or the Crystallography Open Database and relaxing it with the learned potential PET-OMat"}, "values": {"electron_mass_mₑ": 0.43, "electron_masses_by_direction_mₑ": {"along b": 0.39, "along a": 0.41, "along c": 0.51}, "electron_density_of_states_mass_mₑ": 0.42, "effective_density_of_conduction_states_at_300_K_per_cm3": 6.8e+18, "conduction_bottom_at": "Γ", "distance_to_the_next_conduction_band_eV": 0.64, "hole_mass_mₑ": 0.95, "hole_masses_by_direction_mₑ": {"along a": 0.61, "along c": 0.67, "along b": 38}, "hole_density_of_states_mass_mₑ": 2.5, "effective_density_of_valence_states_at_300_K_per_cm3": 1e+20, "valence_top_at": "zone-boundary point k = (0.5, 0.5, 0.5)", "distance_to_the_next_valence_band_eV": 0.2}, "ground_state": {"method": "r²SCAN+rVV10", "program": "dft", "energy_above_hull_meV_per_atom": 17, "magnetic_order": "none"}, "run_times": {"this_property": ["r²SCAN+rVV10 single point with band energies, 2 runs (9 atoms, 36 k-points): 22 s (bands at 42 k-points) and 30 s (bands at 62 k-points) on 4 vCPUs (Intel Xeon).", "r²SCAN+rVV10 single point with band energies, 4 runs (9 atoms, 36 k-points): from 14 s (bands at 252 k-points) to 17 s (bands at 210 k-points) on 16 vCPUs (Intel Xeon), summing to 59 s.", "BoltzTraP2, band interpolation and Boltzmann transport (9 atoms, 4 bands, 526 irreducible k-points): 19 s on 4 vCPUs (Intel Xeon).", "Together these used 20 vCPU-minutes."]}}